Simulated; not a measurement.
{"formula": "KRuHCl6", "space_group": "P-1", "property": "effective masses", "method": {"name": "r²SCAN+rVV10 without spin–orbit coupling or phonons, as the bare bands' conductivity masses, averaged over each edge's carriers at 300 K", "program": "The DFT code and BoltzTraP2 26.3.1"}, "notes": ["A carrier's mass is the harmonic mean over directions.", "The distance to the next band is the least at one k-point, among the states within 0.1 eV of the edge.", "The moments are held in their order, which a real crystal may have lost at 300 K. Another order, even of nearly the same energy, can halve or double a heavy mass.", "Values are capped at 50 mₑ. A heavier mass is only rough, and the interpolation's noise can make it far too light.", "The remaining notes are on the crystal's structure and ground state.", "Without a U, the gap in r²SCAN+rVV10 of a compound with moments on an open d shell can be several times too narrow.", "r²SCAN+rVV10 can choose the wrong magnetic order, or give one to a crystal that really has none."], "caution": "Some of these results are doubtful; see the notes after them.", "structure": {"cell": {"a": 5.946, "b": 5.917, "c": 6.153, "alpha": 102.38, "beta": 103.96, "gamma": 94.43}, "sites": [["K", "1a", 0, 0, 0], ["Ru", "1h", 0.5, 0.5, 0.5], ["H", "1g", 0, 0.5, 0.5], ["Cl", "2i", 0.1568, 0.3077, 0.5474], ["Cl", "2i", 0.2809, 0.5684, 0.163], ["Cl", "2i", 0.4365, 0.8513, 0.7158]], "relaxed_in": "r²SCAN+rVV10", "starting_structure": "a calculated one from the Alexandria database"}, "values": {"electron_mass_mₑ": 6.2, "electron_masses_by_direction_mₑ": {"at 8° from [101]": 2.6, "at 10° from the normal to the ac plane": 12, "at 6° from [10−1]": "over 50"}, "electron_density_of_states_mass_mₑ": 6.3, "effective_density_of_conduction_states_at_300_K_per_cm3": 4e+20, "distance_to_the_next_conduction_band_of_its_spin_eV": 0.17, "hole_mass_mₑ": 10, "hole_masses_by_direction_mₑ": {"at 11° from b": 5.4, "at 19° from [111]": 12, "at 7° from [10−1]": "over 50"}, "hole_density_of_states_mass_mₑ": 12, "effective_density_of_valence_states_at_300_K_per_cm3": 1.1e+21, "distance_to_the_next_valence_band_of_its_spin_eV": 0.39}, "ground_state": {"method": "r²SCAN+rVV10", "program": "dft", "energy_above_hull_meV_per_atom": 44, "magnetic_order": "antiferromagnetic"}, "notes_on_the_results": {"notes": ["Electrons: 2.63 mₑ at 8° from [101], 11.7 at 10° from the normal to the ac plane and 64 at 6° from [10−1], with a harmonic mean of 6.23. Their density-of-states mass, with all bands and valleys, is 6.31 mₑ. At the edge's own wavevector, the next band of its spin lies 0.33 eV higher. Among the states within 0.1 eV of the edge, that vertical distance falls to about 0.17 eV.", "Holes: 5.41 mₑ at 11° from b, 11.9 at 19° from [111] and 58 at 7° from [10−1], with a harmonic mean of 10.5. Their density-of-states mass, with all bands and valleys, is 12.1 mₑ. At the edge's own wavevector, the next band of its spin lies 0.46 eV lower. Among the states within 0.1 eV of the edge, that vertical distance falls to about 0.39 eV.", "The gap of these bands, 0.42 eV, is well under HSE06's, 1.64, so their edges may be other states than the real ones, or have other shapes.", "The magnetic cell is twice as large as the crystal's primitive cell. That folds the bands, so the next band can be the same one, brought from another wavevector.", "The remaining notes are on the crystal's structure and ground state.", "The ground state leaves out spin–orbit coupling, which is strong on Ru, and can change or remove the moments, and with them the order and any gap."], "on_the_method": {"known_error": "We have no test on magnets or on bands as narrow as its electrons' and holes', whose masses depend strongly on the functional, and whose real carriers often hop as small polarons."}}, "run_times": {"this_property": ["r²SCAN+rVV10 single point with band energies, 5 runs (18 atoms, 100 k-points, spin-polarised): from 19 s (bands at 1 k-point) to 71 s (bands at 320 k-points) on 16 vCPUs (Intel Xeon), summing to 4.2 min.", "BoltzTraP2, band interpolation and Boltzmann transport (18 atoms, 8 bands, 332 irreducible k-points): 3 s on 4 vCPUs (AMD EPYC).", "Together these used 67 vCPU-minutes."]}}